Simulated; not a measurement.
{"formula": "Sc2Mn3Ni", "space_group": "P6_3/mmc", "property": "magnetocrystalline anisotropy and orbital moments", "method": {"name": "r²SCAN with spin–orbit coupling, in the projected form, by second variation, summed by tetrahedra, without the spins' canting", "program": "dft", "known_error": "On 20 ferromagnetic metals in our tests, given their measured structures and orders, it had the measured easy direction for 16 and the anisotropy constant within a factor of two for 10, but another order can reverse its sign. r²SCAN has no unique form for spins that can tilt. On 60 random magnets with small cells, in the DFT code but with smearing, older PAW data and coarser k-meshes, the spin–orbit part in its multicollinear form, which we trust less, differed from the projected form's by a median of 21%, and had the other sign for 6."}, "notes": ["The anisotropy field is 2K/M, the magnetic hardness is √(K/μ₀M²), and the bound on the energy product is for a coercivity as large as that field.", "The anisotropy is for 0 K, and includes the dipolar energy. We haven't tested the orbital moments against measurements.", "The remaining notes are on the crystal's structure and ground state.", "r²SCAN can give a metal moments that are too large, or that the real one lacks, and can choose the wrong order.", "r²SCAN's large moments on Mn made several metals' volumes over 5% too large in our tests."], "caution": "The crystal's structure or ground state is in some doubt; see the notes after the results.", "values": {"anisotropy_constant_MJ_per_m3": 0.86, "anisotropy_energy_meV_per_magnetic_atom": 0.17, "easy_axis": "b", "hard_axis": "c", "direction_is_clear_of_the_k_point_error": true, "anisotropy_field_T": 6.6, "magnetic_hardness_parameter": 3.18, "bound_on_the_energy_product_kJ_per_m3": 21, "spin_magnetisation_T": 0.33, "orbital_moments_μB": {"spins along b": {"Sc": -0.002, "Mn": 0.012, "Ni": 0.014}, "spins along [210]": {"Sc": -0.002, "Mn": 0.013, "Ni": 0.02}}}, "structure": {"cell": {"a": 5.141, "c": 8.316}, "sites": [["Sc", "4f", "1/3", "2/3", 0.0609], ["Mn", "6h", 0.8341, 0.6682, 0.25], ["Ni", "2a", 0, 0, 0]], "relaxed_in": "r²SCAN", "starting_structure": "a calculated one from the Alexandria database"}, "ground_state": {"method": "r²SCAN", "program": "dft", "energy_above_hull_meV_per_atom": 27, "magnetic_order": "ferrimagnetic"}, "notes_on_the_results": {"notes": ["In the calculated order, spins are opposed in 2/3 of the Mn–Mn pairs at 2.56 Å and in 2/3 at 2.58 Å. The real crystal's pattern can be another.", "Spin–orbit coupling is added to the collinear state by second variation. In r²SCAN the spin moments within atomic spheres are Sc −0.24; Mn 3.30 and −3.41; Ni 0.26 μB.", "The easiest direction is b. Spins along [210] cost 0.169 meV per magnetic atom more, and along c, the hardest, 0.212. The barrier between the first two is K = 0.86 MJ/m³, to within about 0.01 from the k-points and how they are summed. The order has less symmetry than the crystal, and these directions are for one of its domains.", "In meV per magnetic atom, the energy along [210] less that along b is made of +0.045 from spin–orbit coupling in second variation with smearing, −0.003 from removing the smearing and +0.126 from the dipolar fields between the atoms (without a sample's shape). Half the change in each element's spin–orbit energy is Sc +0.003, Mn +0.041, Ni +0.001. That splits what two elements cause together equally between them, and would add up to the first part if second order were exact.", "Orbital moments are means over a site's atoms, projected on orthogonalised (Löwdin) atomic orbitals, in second variation, and positive where parallel to the atom's spin.", "The dipolar part is summed over the spin density of the run without spin–orbit coupling. It leaves out each atom's field on itself, taking an atom to be all the points that lie nearest to it. With touching spheres as the atoms, it would be +0.128 meV per magnetic atom, in place of +0.126.", "In its projected form, r²SCAN sees the spin density only along the direction that is being tested, so a tilt of the spins away from that direction has no exchange field. Symmetry lets the spins cant when they lie along some of these directions. The projected form leaves out the energy of that canting, which can exceed the whole anisotropy, and reverse its sign.", "The finest k-mesh has 1,440 points. The directions' energies are summed on it by tetrahedra, which have no smearing but converge more slowly with the k-mesh. The density, the spin and orbital moments and the elements' shares have a Gaussian smearing of 0.1 eV. The PAW data and the cutoff, of 528 eV, are the defaults of the DFT code.", "The remaining notes are on the crystal's structure and ground state.", "Another structure of this formula, one from Alexandria in space group C2/m, lies 7 meV per atom below the crystal.", "A non-collinear magnetic order, of which none was calculated, is likely to be lower.", "In its magnetic order, a distortion strains the crystal by up to 2.3% and shifts atoms by up to 0.03 Å, which is averaged out in the structure that is given."]}, "run_times": {"this_property": ["r²SCAN single point (12 atoms, 180 k-points, spin-polarised): 64 s on 4 vCPUs (Intel Xeon).", "NumPy and SciPy, dipolar sum over the spin density: 11 s on 4 vCPUs (Intel Xeon).", "r²SCAN single point with force-theorem magnetic anisotropy, continued from the converged state (12 atoms, 180 k-points, 1,440-point k-mesh for the non-self-consistent bands, spin-polarised): 9.2 min on 4 vCPUs (Intel Xeon).", "Together these used 42 vCPU-minutes."]}}